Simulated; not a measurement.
{"formula": "MnAu3Zn2", "space_group": "P4/mmm", "property": "optical response and colour of a metal", "method": {"name": "r²SCAN", "program": "dft", "known_error": "In our tests on 21 metals, its reflectance near 633 nm missed the measured one by 4 percentage points in the median, but by 19 to 28 in copper, TiN and AuAl₂, and in an earlier test by 38 in VN."}, "notes": ["The spectrum is that of independent particles, without local fields or spin–orbit coupling. The free electrons' damping isn't calculated, but taken as 0.1 eV. The transitions between bands are smeared by 0.1 eV, and their lifetimes, which would smooth peaks and dips, are left out.", "A reflectance is a flat surface's at normal incidence, and the colour is that of its mirror reflection in daylight. They and ε are means over polarisations. The film is free-standing and has that mean ε, and the sunlight is AM1.5G. The sphere is far smaller than the wavelength, and a value for a range is a mean over photon energy.", "r²SCAN puts the filled d bands of Au too high, so any transitions from them begin too low, in a true metal by some tenths of an eV. These are the figures of the magnetic order that is given, and can change much with that order. The plasma energy and colour can be far off if the moments are false.", "The lowest plasmon is taken as the first energy at which ε₁ rises through zero with an ε₂ under 2, or under 5 if that zero is sharp.", "The remaining notes are on the crystal's structure and ground state.", "r²SCAN can give a metal moments that are too large, or that the real one lacks, and can choose the wrong order."], "values": {"unscreened_plasma_energy_of_free_electrons_eV": 7.77, "least_unscreened_plasma_energy_over_polarisations_eV": 7.02, "polarisation_of_plasmon_and_onset": "across c", "lowest_plasmon_eV": null, "interband_onset_eV": null, "reflectance_percent": {"450 nm": 59, "550 nm": 65, "633 nm": 72, "650 nm": 74}, "permittivity_at_633_nm": {"ε1": -12, "ε2": 9.4}, "interband_ε2": {"0.5 eV": 86, "0.75 eV": 60, "1 eV": 27, "1.25 eV": 14, "1.5 eV": 8.8, "2 eV": 9.0, "3 eV": 9.8, "5 eV": 4.7}, "plasmonic_quality_−ε1/ε2_at_633_nm": 1.3, "colour_CIELAB": {"L*": 84, "a*": 4, "b*": 6, "C*": 7}, "sunlight_absorbed_by_an_opaque_piece_percent": 22, "daylight_through_a_10_nm_film_percent": 35, "width_of_hyperbolic_range_eV": 0.0, "absorption_of_a_small_sphere_in_water_um2_per_um3": {"400 to 700 nm": 21, "700 to 1350 nm": 2.0}, "mean_interband_ε2_from_800_to_2500_nm": 36}, "structure": {"cell": {"a": 3.181, "c": 9.45}, "sites": [["Mn", "1a", 0, 0, 0], ["Au", "1d", 0.5, 0.5, 0.5], ["Au", "2h", 0.5, 0.5, 0.1733], ["Zn", "2g", 0, 0, 0.3347]], "relaxed_in": "r²SCAN", "starting_structure": "a calculated one from the Alexandria database"}, "ground_state": {"method": "r²SCAN", "program": "dft", "energy_above_hull_meV_per_atom": 10, "magnetic_order": "ferromagnetic"}, "notes_on_the_results": {"notes": ["The free electrons' plasma energy is 7.77 eV (8.1 across c and 7.0 along c). The plasmon is given for light polarised across c, where the crystal conducts best. That polarisation's ε₁ first rises through zero at 7.98 eV, but with an ε₂ of 3.1 that is too damped to count as a plasmon. With such a loss a zero counts only if its width is under a fifth of its energy, and this one's width is 5.75 eV. That polarisation has no plasmon up to 24 eV.", "Up to 8 eV, the mean ε₂ of the transitions between bands has a local peak of 12 at 2.6 eV. For light polarised across c, the ε₂ of the transitions between bands is already over 1 at 0.3 eV, the lowest energy that is looked at, so no onset is given.", "At 633 nm, by axis, ε is −8.9 + 11i across c and −18 + 6.9i along c. Depending on the polarisation, it reflects 65% across c and 85% along c, a contrast of 20 points.", "The absorption of a small sphere of it in water has no strong, clear peak between 0.5 and 5 eV, but rises to 87 μm² per μm³ by 5 eV. The sphere's plasmon needs ε₁ near −3.5 and a small ε₂.", "From 5.53 eV to 6.04 eV, ε₁ is negative for one polarisation and positive for another, and that is the widest of several such stretches. But to count as hyperbolic it has to be larger in size than ε₂ in both, and no such range is 0.05 eV wide. Within that stretch it comes nearest at 5.92 eV, where ε is −0.72 + 5.0i across c and 0.23 + 5.1i along c."]}, "run_times": {"this_property": ["r²SCAN single point with independent-particle optics (6 atoms, 968 k-points, 484-point k-mesh for the optics, 87 bands, k·p interpolation between the k-points, spin-polarised): 82 s on 4 vCPUs (AMD EPYC)."]}}